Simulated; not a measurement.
{"material": "amorphous SiO₂/largely crystalline HfO₂ with an oxide layer of 75% Yb and 25% Ti", "family": "dipole layers between amorphous silica and largely crystalline hafnia", "design": {"dopant": "Ti", "codopant": "Yb", "share": 75}, "added_cations_1e14_per_cm2": {"Ti": 1.81, "Yb": 5.44}, "method": "Learned potentials made this structure. NEP89 quenched the two films, and PET-MAD relaxed them, and then, with every mass set to 25 u, melted the middle of the stack at 5000 K, held it at 3200 K for 4.5 ps, cooled it to 1400 K in 9 ps and then to 100 K, and relaxed it. r²SCAN in VASP at 420 eV (PAW, Γ point, dipole correction) then relaxed it for up to 12 steps, towards 0.12 eV/Å. Atoms tagged 0 stayed where the potentials put them, and those tagged 2 moved as one body. A threshold shift is the vacuum step of a blank, which is the same stack with a layer of HfO₂, less this stack's. The learned potential is poor for open 4f shells, so it melted Lu in place of Yb, and only the DFT relaxation tells the two apart. There Yb is trivalent, with its 4f electrons held in the core, so their levels are left out of the gap. Our DFT code has no PAW file of Eu, Gd or Yb with 4f in the core, so VASP calculated these cells. The undoped ones are our DFT code's.", "check_against_measurements": "This method missed its check: for six elements, differences between mean shifts were 0.32 V off, where 0.25 was allowed and predicting no change gives 0.44. That supports a large change's direction, and not its size. The other quantities are unchecked. Measured with Ti alone, in other stacks: about +0.25 V for 1 nm of its oxide (Maeng et al., Applied Physics Letters 96, 082905, 2010). No measured shift was compared for Yb.", "limits": "There is no silicon channel, gate metal or fixed charge, and the layer was put at the interface by hand. The potentials have no explicit long-range electrostatics. PET-MAD's energies favour large dipoles more than r²SCAN's do, so it probably exaggerates differences between layers. The slab's free faces can set its gap. The melt's height is fixed by an assumed volume for each oxide, which the added thickness mostly repeats.", "note": "This is one small glass. Its step scatters from glass to glass by 0.6 to 1.2 V, depending on the layer, so only the mean of many is a prediction. A state's shares are of its weight inside VASP's PAW spheres, and another division would give other shares.", "zero_of_the_shifts": "The blank only adds HfO₂ to HfO₂, which should shift nothing, yet its vacuum step lies 0.26 ± 0.05 V from that of the stack with no layer, for an unknown cause. So the zero of these shifts is unsure by about that much, and those from the blank were mostly more negative than the measured ones. This layer's mean shift is negative from the blank and positive from the stack with no layer, so the calculation doesn't show which way it moves a threshold.", "threshold_shift_of_all_cells_V": {"mean": -0.137, "standard_error": 0.068, "cells": 126, "mean_from_the_stack_with_no_layer": 0.123}, "r2SCAN": {"vacuum_step_hafnia_less_silica_eV": -0.489, "slab_gap_eV": 3.625, "highest_filled_state_shares": {"O": 0.95, "Si": 0.0, "Hf": 0.05, "Yb": 0.0, "Ti": 0.0}, "lowest_empty_state_shares": {"O": 0.1, "Si": 0.0, "Hf": 0.07, "Yb": 0.02, "Ti": 0.81}, "threshold_shift_V": -1.897, "largest_force_left_eV_per_angstrom": 0.403, "dopants": {"Ti": {"effective_coordination_number": 4.38, "oxygen_bond_angstrom": 1.872, "share_of_its_oxygens_on_Si": 0.22, "share_of_its_oxygens_on_Hf": 0.56}, "Yb": {"effective_coordination_number": 5.18, "oxygen_bond_angstrom": 2.174, "share_of_its_oxygens_on_Si": 0.46, "share_of_its_oxygens_on_Hf": 0.58}}, "Si_O_Si_bridges": 40, "oxygens_on_one_Si": 15, "O_O_bonds": 0}, "structure_from_the_learned_potentials": {"cell_angstrom": [10.5, 10.5, 29.0], "elements": "O Si Si Si O O O Si O O O Si Si O Si O Si Si Si O Si O O Si O O O Si Si O O O O O Si O O Si O O Si O O O O Si O O Si O O O O Si O Si O O O Si Si O O Si O O O O O O O O Hf O O Hf O O O O Hf O O Hf Hf O Hf O O O Hf O Hf O O O O O Hf O Hf O O O Hf O O Hf O O Hf Hf O O Hf O O O O Hf Hf O O O O Hf O Hf O O Hf O O O Hf O O O Hf O Hf O O Hf O Yb O Ti O O O O O O O O O Yb O Yb Yb Yb Ti O Yb", "tags": "111000111110010001101110010110011100010110000011001010110000011100100001212122111212211222111112212121112212111121222211221111222212112222221121111111111111111111111", "positions_angstrom": [[3.212, 2.965, 12.13], [4.054, 4.161, 11.417], [6.431, 7.283, 9.162], [1.159, 3.825, 5.933], [6.919, 7.622, 5.948], [6.469, 1.469, 6.17], [10.416, 4.159, 9.868], [9.965, 4.008, 11.406], [5.659, 8.953, 16.373], [4.937, 9.627, 14.043], [4.889, 7.354, 12.597], [8.874, 3.632, 6.258], [10.361, 4.846, 8.433], [1.715, 3.782, 14.164], [3.841, 4.795, 5.736], [1.033, 4.197, 7.519], [7.846, 0.888, 6.847], [8.283, 0.363, 9.887], [4.039, 9.187, 10.026], [4.77, 3.497, 5.338], [7.106, 5.072, 11.506], [9.799, 0.771, 10.012], [9.502, 4.2, 17.619], [8.081, 8.376, 6.832], [1.217, 0.791, 8.169], [8.289, 3.917, 11.288], [1.856, 8.238, 7.35], [9.18, 5.79, 13.506], [0.599, 10.445, 9.392], [8.982, 2.022, 6.552], [10.392, 9.069, 8.802], [5.66, 4.364, 11.794], [10.172, 5.365, 12.281], [7.649, 5.884, 12.841], [2.26, 1.358, 7.067], [3.602, 4.779, 7.336], [3.718, 9.927, 8.56], [7.97, 0.721, 16.296], [2.317, 4.683, 5.144], [4.235, 10.128, 11.288], [1.827, 2.703, 13.007], [7.567, 8.204, 8.392], [1.594, 2.268, 5.918], [10.159, 4.002, 5.306], [4.715, 6.122, 5.415], [6.066, 3.047, 6.221], [3.233, 5.509, 11.74], [5.57, 8.431, 9.933], [0.318, 7.854, 7.826], [0.245, 6.421, 8.599], [1.57, 10.168, 10.593], [8.157, 9.908, 6.291], [6.508, 0.815, 15.537], [4.162, 3.597, 8.278], [8.615, 2.152, 16.005], [3.415, 7.103, 11.953], [7.372, 3.883, 5.696], [3.384, 2.216, 7.879], [7.768, 0.681, 8.433], [3.17, 9.232, 7.184], [5.41, 7.195, 6.425], [4.051, 3.91, 9.824], [6.964, 6.155, 10.236], [5.261, 10.276, 15.461], [5.585, 6.609, 7.94], [2.811, 0.039, 6.29], [1.879, 1.167, 13.671], [9.612, 7.793, 6.705], [8.996, 4.578, 7.581], [4.389, 8.449, 6.493], [5.712, 3.369, 7.792], [9.968, 9.691, 12.964], [4.22, 0.144, 23.427], [4.306, 5.382, 19.887], [5.692, 0.145, 22.042], [3.298, 0.116, 19.741], [2.927, 8.902, 23.799], [8.212, 7.144, 21.848], [7.511, 0.544, 17.906], [9.804, 7.458, 18.232], [0.713, 1.766, 18.461], [8.216, 3.644, 21.849], [9.132, 4.624, 14.622], [4.22, 3.645, 23.43], [6.804, 5.398, 22.334], [7.05, 7.126, 18.3], [3.154, 7.126, 19.713], [5.687, 7.146, 22.04], [0.121, 1.894, 23.85], [0.12, 8.896, 23.853], [2.069, 0.382, 15.848], [4.527, 7.107, 18.122], [8.482, 3.806, 19.664], [7.082, 1.834, 20.199], [1.841, 5.443, 20.17], [2.967, 0.146, 21.842], [5.368, 8.894, 23.855], [4.32, 8.825, 19.974], [9.472, 3.644, 23.43], [4.563, 3.571, 18.158], [1.554, 5.399, 22.328], [1.827, 1.76, 20.151], [1.649, 3.602, 18.277], [4.307, 1.93, 20.076], [1.557, 1.897, 22.327], [0.436, 7.148, 22.037], [8.841, 9.971, 15.748], [6.807, 1.895, 22.335], [7.097, 9.066, 20.03], [9.621, 8.892, 20.22], [5.721, 8.723, 18.453], [8.444, 7.169, 19.741], [5.692, 3.646, 22.043], [9.564, 5.451, 19.938], [1.556, 8.897, 22.326], [0.441, 0.146, 22.036], [0.119, 5.396, 23.853], [5.365, 5.396, 23.856], [1.784, 9.019, 20.22], [3.137, 3.698, 19.695], [9.47, 7.146, 23.43], [8.218, 0.139, 21.85], [7.014, 5.351, 20.129], [3.575, 6.876, 15.224], [3.972, 0.652, 15.892], [8.545, 0.169, 19.727], [2.965, 3.647, 21.846], [9.475, 0.143, 23.429], [8.178, 5.398, 23.804], [8.181, 1.897, 23.805], [1.75, 7.128, 14.94], [2.925, 5.401, 23.799], [7.369, 8.488, 13.786], [4.915, 0.153, 18.386], [6.806, 8.895, 22.333], [2.96, 7.155, 21.844], [0.44, 3.648, 22.038], [2.928, 1.898, 23.798], [4.217, 7.147, 23.428], [5.369, 1.895, 23.856], [5.722, 5.426, 18.364], [0.874, 1.827, 16.397], [8.178, 8.895, 23.806], [5.75, 1.959, 18.679], [9.579, 2.059, 19.652], [1.526, 9.784, 12.619], [0.993, 5.751, 16.149], [0.438, 8.812, 18.848], [1.432, 9.126, 15.152], [1.792, 7.482, 18.278], [6.228, 5.544, 16.244], [0.424, 2.852, 12.057], [2.175, 7.647, 12.899], [7.404, 10.414, 11.05], [2.122, 0.158, 17.99], [10.113, 10.437, 18.35], [7.042, 3.606, 18.202], [7.833, 4.102, 16.258], [9.813, 7.127, 14.192], [0.359, 3.79, 15.718], [0.569, 5.627, 18.328], [5.56, 7.235, 14.93], [9.041, 8.906, 14.235], [3.184, 7.849, 10.486], [5.95, 9.259, 12.252]]}, "structure_after_r2SCAN": {"cell_angstrom": [10.5, 10.5, 29.0], "elements": "O Si Si Si O O O Si O O O Si Si O Si O Si Si Si O Si O O Si O O O Si Si O O O O O Si O O Si O O Si O O O O Si O O Si O O O O Si O Si O O O Si Si O O Si O O O O O O O O Hf O O Hf O O O O Hf O O Hf Hf O Hf O O O Hf O Hf O O O O O Hf O Hf O O O Hf O O Hf O O Hf Hf O O Hf O O O O Hf Hf O O O O Hf O Hf O O Hf O O O Hf O O O Hf O Hf O O Hf O Yb O Ti O O O O O O O O O Yb O Yb Yb Yb Ti O Yb", "tags": "111000111110010001101110010110011100010110000011001010110000011100100001212122111212211222111112212121112212111121222211221111222212112222221121111111111111111111111", "positions_angstrom": [[3.222, 3.143, 12.113], [4.092, 4.314, 11.404], [6.406, 7.338, 9.154], [1.159, 3.825, 5.933], [6.919, 7.622, 5.948], [6.469, 1.469, 6.17], [10.377, 4.186, 9.871], [9.957, 4.221, 11.426], [5.599, 9.523, 16.235], [4.889, 10.09, 13.891], [4.871, 7.627, 12.626], [8.874, 3.632, 6.258], [10.361, 4.846, 8.433], [1.769, 4.104, 14.131], [3.841, 4.795, 5.736], [1.033, 4.197, 7.519], [7.846, 0.888, 6.847], [8.271, 0.566, 9.916], [4.024, 9.246, 10.016], [4.77, 3.497, 5.338], [7.113, 5.238, 11.526], [9.812, 0.832, 9.982], [9.405, 4.752, 17.479], [8.081, 8.376, 6.832], [1.217, 0.791, 8.169], [8.294, 4.084, 11.366], [1.856, 8.238, 7.35], [9.215, 6.172, 13.379], [0.58, 10.451, 9.38], [8.982, 2.022, 6.552], [10.392, 9.069, 8.802], [5.684, 4.506, 11.815], [10.175, 5.667, 12.148], [7.666, 6.185, 12.757], [2.26, 1.358, 7.067], [3.602, 4.779, 7.336], [3.718, 9.927, 8.56], [7.91, 1.216, 16.117], [2.317, 4.683, 5.144], [4.167, 10.255, 11.225], [1.839, 2.996, 13.003], [7.567, 8.204, 8.392], [1.594, 2.268, 5.918], [10.159, 4.002, 5.306], [4.715, 6.122, 5.415], [6.066, 3.047, 6.221], [3.304, 5.675, 11.746], [5.582, 8.524, 9.922], [0.318, 7.854, 7.826], [0.245, 6.421, 8.599], [1.564, 10.199, 10.567], [8.157, 9.908, 6.291], [6.476, 1.321, 15.3], [4.162, 3.597, 8.278], [8.576, 2.645, 15.881], [3.421, 7.272, 11.973], [7.372, 3.883, 5.696], [3.384, 2.216, 7.879], [7.768, 0.681, 8.433], [3.17, 9.232, 7.184], [5.41, 7.195, 6.425], [4.091, 3.992, 9.815], [6.954, 6.225, 10.206], [5.205, 10.809, 15.281], [5.585, 6.609, 7.94], [2.811, 0.039, 6.29], [1.865, 1.466, 13.634], [9.612, 7.793, 6.705], [8.996, 4.578, 7.581], [4.389, 8.449, 6.493], [5.712, 3.369, 7.792], [9.994, 10.073, 12.846], [4.112, 0.777, 23.192], [4.194, 5.984, 19.678], [5.584, 0.778, 21.807], [3.22, 0.725, 19.557], [2.82, 9.535, 23.564], [8.105, 7.777, 21.613], [7.403, 1.047, 17.713], [9.711, 8.061, 18.022], [0.608, 2.331, 18.3], [8.108, 4.278, 21.614], [9.193, 5.045, 14.528], [4.112, 4.278, 23.195], [6.696, 6.031, 22.099], [6.963, 7.756, 18.107], [3.066, 7.738, 19.49], [5.58, 7.779, 21.805], [0.013, 2.528, 23.615], [0.013, 9.529, 23.618], [2.019, 0.846, 15.756], [4.469, 7.718, 17.963], [8.387, 4.407, 19.457], [6.974, 2.442, 19.976], [1.742, 6.058, 19.935], [2.859, 0.779, 21.606], [5.26, 9.527, 23.62], [4.214, 9.437, 19.781], [9.364, 4.278, 23.195], [4.461, 4.194, 17.954], [1.446, 6.032, 22.093], [1.732, 2.382, 19.941], [1.535, 4.169, 18.025], [4.196, 2.57, 19.862], [1.45, 2.53, 22.092], [0.328, 7.781, 21.802], [8.778, 10.447, 15.584], [6.7, 2.528, 22.1], [6.999, 9.684, 19.849], [9.518, 9.507, 20.004], [5.638, 9.346, 18.3], [8.357, 7.788, 19.529], [5.584, 4.279, 21.808], [9.445, 6.068, 19.751], [1.448, 9.53, 22.091], [0.333, 0.78, 21.802], [0.011, 6.03, 23.618], [5.258, 6.029, 23.621], [1.69, 9.621, 20.006], [3.028, 4.314, 19.462], [9.362, 7.779, 23.195], [8.11, 0.772, 21.614], [6.912, 5.963, 19.907], [3.59, 7.376, 15.264], [3.918, 1.178, 15.728], [8.442, 0.78, 19.525], [2.857, 4.28, 21.611], [9.367, 0.776, 23.194], [8.071, 6.031, 23.568], [8.073, 2.53, 23.57], [1.785, 7.602, 14.943], [2.817, 6.034, 23.564], [7.356, 8.856, 13.692], [4.82, 0.767, 18.22], [6.698, 9.529, 22.098], [2.853, 7.788, 21.609], [0.332, 4.281, 21.802], [2.821, 2.531, 23.564], [4.109, 7.78, 23.193], [5.261, 2.528, 23.621], [5.64, 6.028, 18.194], [0.79, 2.266, 16.245], [8.071, 9.528, 23.571], [5.629, 2.576, 18.492], [9.473, 2.658, 19.459], [1.586, 10.042, 12.611], [0.949, 6.236, 16.035], [0.352, 9.426, 18.637], [1.424, 9.591, 15.022], [1.716, 8.092, 18.031], [6.193, 6.066, 16.116], [0.423, 3.107, 12.106], [2.18, 7.86, 12.889], [7.345, 10.79, 11.099], [2.033, 0.707, 17.853], [10.004, 11.052, 18.159], [6.937, 4.186, 18.021], [7.776, 4.591, 16.092], [9.814, 7.543, 14.014], [0.387, 4.266, 15.665], [0.447, 6.227, 18.164], [5.556, 7.729, 14.891], [9.038, 9.319, 14.118], [3.19, 7.915, 10.464], [5.929, 9.545, 12.184]]}, "run_times": ["melt and quench of 2 cells with the learned potential PET-MAD, 64 runs (165 atoms): 2,220 to 6,643 s each on 4 vCPUs (AMD EPYC, Intel Xeon).", "r²SCAN relaxation in VASP, 127 runs (165 atoms): 1,233 to 15,288 s each on 16 vCPUs (AMD EPYC, Intel Xeon).", "HSE06 single point in VASP, 4 runs (165 atoms): 1,239 to 1,842 s each on 16 vCPUs (AMD EPYC, Intel Xeon)."]}